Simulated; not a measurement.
{"formula": "KTaO3", "space_group": "Pm-3m", "property": "a first look at the phonon spectrum and its stability", "method": {"name": "harmonic phonons in a learned potential, starting from the crystal as relaxed in r²SCAN", "program": "the learned potential PET-MAD", "settings": {"potential": "PET-MAD"}, "run_in": "PET-MAD", "by_quantity": ["highest phonon at Γ without LO–TO splitting: PET-MAD, harmonic, on a structure that the potential relaxed and DFT didn't"], "in_general": "The potential, and not DFT, relaxes the crystal. Force constants come from moving each atom in a supercell. A potential has no electric fields or spins, so the LO–TO splitting is missing. In PET-MAD, 14 of 217 non-magnetic crystals known at room temperature have imaginary modes, and nine in ten of the stable ones' entropies lie within 8% of measured ones (CRC Handbook; Robie and Hemingway, 1995). The potential gives the forces, and no DFT is run. Our own scripts relax the crystal, and find the force constants and frequencies at the calculated wavevectors. phonopy interpolates, and the scripts sum over its modes."}, "notes": ["Harmonic phonons in the learned potential PET-MAD, which learned r²SCAN, from moving each atom in a supercell at least 13 Å across. The potential itself relaxed the crystal, to 12.74 Å³ per atom, and every value here is for that structure, which DFT didn't relax. The potential has no electric fields, so a polar insulator's LO–TO splitting is missing, and the top of its spectrum may be too low.", "Dispersion: every mode's frequency in cm⁻¹ along three lines from Γ, in the reciprocal axes of the conventional cell, up to the wave that doubles the primitive cell. A point with * is interpolated."], "caution": "Some of these results are doubtful; see the notes after them.", "values": {"has_no_imaginary_phonon_by_a_learned_potential": false, "lowest_optical_phonon_at_Γ_(negative_if_imaginary)_by_a_learned_potential_in_cm⁻¹": -79, "highest_phonon_at_Γ_without_the_LO_shift_by_a_learned_potential_in_cm⁻¹": 489, "lowest_phonon_among_the_waves_that_double_the_cell_(negative_if_imaginary)_by_a_learned_potential_in_cm⁻¹": -20, "most_imaginary_phonon_(negative_or_0_if_there_is_none)_by_a_learned_potential_in_cm⁻¹": -79, "top_of_the_phonon_spectrum_by_a_learned_potential_in_cm⁻¹": 882, "mean_phonon_frequency_by_a_learned_potential_in_cm⁻¹": null, "ratio_of_the_lowest_phonon_gap's_upper_edge_to_its_lower_(1_if_there_is_no_gap)_by_a_learned_potential": null, "zero-point_energy_by_a_learned_potential_in_meV_per_atom": null, "vibrational_entropy_at_298_K_by_a_learned_potential_in_J/(K·mol_of_atoms)": null, "harmonic_heat_capacity_at_298_K_by_a_learned_potential_in_J/(K·mol_of_atoms)": null}, "structure": {"cell": {"a": 3.99}, "sites": [["K", "1a", 0, 0, 0], ["Ta", "1b", 0.5, 0.5, 0.5], ["O", "3c", 0, 0.5, 0.5]], "relaxed_in": "r²SCAN", "starting_structure": "a measured one from the Crystallography Open Database"}, "notes_on_the_results": {"notes": ["Stability: there are imaginary modes at 4 of the 6 wavevectors that were calculated. The lowest mode is 79i cm⁻¹ at Γ. It has 70% of its kinetic energy on O and 26% on Ta. O moves furthest. So in this potential the crystal would distort at 0 K. A potential can invent such a mode, and only DFT can settle it.", "At Γ the optical modes are at 79i (×3), 197 (×3), 255 (×3) and 489 (×3) cm⁻¹. The whole spectrum's top is 882 cm⁻¹.", "On the zone's boundary, where a wave doubles the cell, the lowest mode at each point is 20i cm⁻¹ at X, 5i cm⁻¹ at M and 153 cm⁻¹ at R.", "The following don't count as values, since they need every mode to be real. With every imaginary mode, which is 1.0% of all, taken as a real one of the same size, the sums over the zone give a mean frequency of 300 cm⁻¹, a zero-point energy of 55.9 meV per atom, and at 298 K an entropy of 22.9 and a heat capacity of 20.5 J/(K·mol of atoms).", "Along (ζ, 0, 0), ζ = 0: 79i (×3), 0 (×3), 197 (×3), 255 (×3), 489 (×3); ζ = 1/8*: 30i (×2), 66 (×2), 74, 181, 199 (×2), 258, 260 (×2), 261, 487 (×2), 545; ζ = 1/4*: 36 (×2), 131 (×2), 132, 200, 203 (×2), 264, 278 (×2), 363, 480 (×2), 683; ζ = 3/8*: 25 (×2), 155 (×2), 175, 194 (×2), 208, 270, 302 (×2), 394, 467 (×2), 764; ζ = 1/2: 20i (×2), 169 (×2), 176 (×2), 197, 207, 272, 314 (×2), 404, 459 (×2), 778.", "Along (ζ, ζ, 0), ζ = 0: as above; ζ = 1/8*: 13, 69, 99, 102, 135, 180, 202, 205, 251, 265, 271, 323, 484, 497, 598; ζ = 1/4: 24i, 114, 163, 165, 189, 214, 215, 218, 269, 288, 307, 405, 463, 512, 798; ζ = 3/8*: 42i, 141, 160, 176, 185, 225, 232, 266, 308, 319, 332, 422, 435, 521, 853; ζ = 1/2: 5i, 157, 157 (×2), 177, 240 (×2), 316 (×2), 337 (×2), 415, 422, 523, 846.", "Along (ζ, ζ, ζ), ζ = 0: as above; ζ = 1/8*: 78 (×2), 113, 151 (×2), 177, 208 (×2), 245, 281 (×2), 352, 496 (×2), 644; ζ = 1/4*: 134 (×2), 154, 204 (×2), 208, 214, 229 (×2), 348 (×2), 409, 508 (×2), 835; ζ = 3/8*: 167 (×2), 174, 180, 195 (×2), 234 (×2), 246, 394 (×2), 406, 509 (×2), 866; ζ = 1/2: 153 (×3), 198 (×3), 244 (×3), 408 (×3), 508 (×2), 882."], "on_the_method": {"caveats": ["Stability: there are imaginary modes at 4 of the 6 wavevectors that were calculated.", "The following don't count as values, since they need every mode to be real. With every imaginary mode, which is 1.0% of all, taken as a real one of the same size, the sums over the zone give a mean frequency of 300 cm⁻¹, a zero-point energy of 55.9 meV per atom, and at 298 K an entropy of 22.9 and a heat capacity of 20.5 J/(K·mol of atoms)."]}}, "run_times": {"this_calculation": ["The learned potential PET-MAD, relaxation, and finite-displacement phonons in a supercell (160 atoms, 30 displacements): 31 s on 4 vCPUs (AMD EPYC).", "phonopy, phonon spectrum and thermal properties from given force constants (5 atoms): 2 s on 4 vCPUs (AMD EPYC).", "phonopy, phonon dispersion from given force constants (5 atoms): 2 s on 4 vCPUs (AMD EPYC).", "Together these used 2.3 vCPU-minutes."]}}